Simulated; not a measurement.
{"formula": "V4O5F7", "space_group": "P1", "property": "electric field gradients and quadrupole couplings", "method": {"name": "r²SCAN+U (U = 1 eV on V)", "program": "dft", "known_error": "In our tests on 74 crystals, none a known magnet or with a U, 83 quadrupole couplings lay typically 10% from the measured ones, but small ones can be far off, and in four salts with nearly degenerate d orbitals Fe's Mössbauer splittings were mostly 1.6 to 3 times too large."}, "notes": ["The gradients are for atoms at rest. Vzz is the tensor's principal value of largest size. A coupling is the size of eQVzz/h, for the isotope's tabulated quadrupole moment Q (Stone, IAEA, INDC(NDS)-0833, 2021). A site's number counts its element's sites in the structure's order.", "The gradients are those of the magnetic state, whose order, uneven filling of the orbitals or slight distortion can give a site a gradient or an asymmetry that the structure's symmetry forbids. Where it makes a site's atoms differ, the largest is given. An NQR line leaves out the hyperfine field of that order, which would split it.", "The remaining notes are on the crystal's structure and ground state.", "In our tests on five chlorides and bromides, the gap in r²SCAN with a U was up to 1.5 eV too narrow. We have tested no fluoride, whose gap may be several eV too narrow.", "r²SCAN+U can choose the wrong magnetic order, or give one to a crystal that really has none.", "A U can give moments to a compound with one d electron that really has none, as it does the metal SrVO₃, and VO₂, whose ions really pair."], "caution": "Some of these results are doubtful; see the notes after them.", "values": {"sites": {"V1": {"Vzz_1e21_V_per_m2": -7.15, "asymmetry": 0.9, "Vzz_axis": "at 44° to its shortest bond (to O)", "isotope": "51V", "quadrupole_coupling_size_MHz": 9.0, "highest_NQR_line_MHz": 1.76}, "V2": {"Vzz_1e21_V_per_m2": 2.12, "asymmetry": 0.54, "Vzz_axis": "towards a neighbouring O", "isotope": "51V", "quadrupole_coupling_size_MHz": 2.66, "highest_NQR_line_MHz": 0.553}, "V3": {"Vzz_1e21_V_per_m2": -3.35, "asymmetry": 0.25, "Vzz_axis": "at 81° to its shortest bond (to O)", "isotope": "51V", "quadrupole_coupling_size_MHz": 4.21, "highest_NQR_line_MHz": 0.896}, "V4": {"Vzz_1e21_V_per_m2": 2.35, "asymmetry": 0.58, "Vzz_axis": "towards a neighbouring O", "isotope": "51V", "quadrupole_coupling_size_MHz": 2.96, "highest_NQR_line_MHz": 0.612}, "O1": {"Vzz_1e21_V_per_m2": -0.72, "asymmetry": 0.62, "isotope": "17O", "quadrupole_coupling_size_MHz": 0.444, "highest_NQR_line_MHz": 0.125}, "O2": {"Vzz_1e21_V_per_m2": -5.34, "asymmetry": 0.08, "isotope": "17O", "quadrupole_coupling_size_MHz": 3.3, "highest_NQR_line_MHz": 0.99}, "O3": {"Vzz_1e21_V_per_m2": 1.01, "asymmetry": 0.52, "isotope": "17O", "quadrupole_coupling_size_MHz": 0.626, "highest_NQR_line_MHz": 0.179}, "O4": {"Vzz_1e21_V_per_m2": -0.8, "asymmetry": 0.4, "isotope": "17O", "quadrupole_coupling_size_MHz": 0.498, "highest_NQR_line_MHz": 0.145}, "O5": {"Vzz_1e21_V_per_m2": -3.38, "asymmetry": 0.69, "isotope": "17O", "quadrupole_coupling_size_MHz": 2.09, "highest_NQR_line_MHz": 0.582}, "F1": {"Vzz_1e21_V_per_m2": 11.7, "asymmetry": 0.23}, "F2": {"Vzz_1e21_V_per_m2": 13.3, "asymmetry": 0.22}, "F3": {"Vzz_1e21_V_per_m2": 11.7, "asymmetry": 0.23}, "F4": {"Vzz_1e21_V_per_m2": 11.4, "asymmetry": 0.26}, "F5": {"Vzz_1e21_V_per_m2": 12.7, "asymmetry": 0.23}, "F6": {"Vzz_1e21_V_per_m2": 11.9, "asymmetry": 0.18}, "F7": {"Vzz_1e21_V_per_m2": 12.1, "asymmetry": 0.2}}}, "structure": {"cell": {"a": 5.074, "b": 5.25, "c": 7.391, "alpha": 92.66, "beta": 89.9, "gamma": 90.77}, "sites": [["V", "1a", 0, 0, 0], ["V", "1a", 0.0219, 0.9692, 0.4971], ["V", "1a", 0.4785, 0.4702, 0.9218], ["V", "1a", 0.5227, 0.4709, 0.4191], ["O", "1a", 0.0878, 0.9631, 0.7088], ["O", "1a", 0.1995, 0.2571, 0.0028], ["O", "1a", 0.4209, 0.4659, 0.7077], ["O", "1a", 0.5906, 0.4742, 0.2068], ["O", "1a", 0.9189, 0.9763, 0.2095], ["F", "1a", 0.1939, 0.6579, 0.4117], ["F", "1a", 0.2904, 0.7705, 0.0051], ["F", "1a", 0.3239, 0.1543, 0.4112], ["F", "1a", 0.6905, 0.7844, 0.5041], ["F", "1a", 0.7003, 0.1644, 0.9136], ["F", "1a", 0.7983, 0.6826, 0.9183], ["F", "1a", 0.8222, 0.2843, 0.504]], "relaxed_in": "r²SCAN+U (U = 1 eV on V)", "starting_structure": "a calculated one from the Materials Project"}, "ground_state": {"method": "r²SCAN+U", "program": "dft", "energy_above_hull_meV_per_atom": 25, "magnetic_order": "antiferromagnetic", "kind_of_order_is_decided_in_this_method": false}, "notes_on_the_results": {"notes": ["By Löwdin's projections, V1's d orbitals hold 3.11 electrons, and dxy + dx²−y² − (dxz + dyz)/2 − dz² is −0.25, with z along the axis of Vzz; V3's d orbitals hold 3.13 electrons, and dxy + dx²−y² − (dxz + dyz)/2 − dz² is −0.17, with z along the axis of Vzz; V4's d orbitals hold 3.10 electrons, and dxy + dx²−y² − (dxz + dyz)/2 − dz² is +0.26, with z along the axis of Vzz. These counts move charge from anions to cations, so they compare only between sites with like neighbours, and to about 0.03 electron. A positive imbalance makes Vzz more positive, but uneven p orbitals, which aren't counted, often outweigh it.", "Where the asymmetry is near 1, Vzz's sign and axis say little.", "The remaining notes are on the crystal's structure and ground state.", "Another structure of this formula, one from the Materials Project in space group P1 too but with its atoms arranged differently, lies 20 meV per atom below the crystal.", "The magnetic order is undecided, since the lowest states are too close to rank with confidence.", "The electrons with a U may settle in several states, and this is the lowest that a search found in this cell."]}, "run_times": {"this_property": ["r²SCAN+U single point with electric field gradients (32 atoms, 96 k-points, spin-polarised): 2.8 min on 16 vCPUs (Intel Xeon).", "r²SCAN+U single point (32 atoms, 96 k-points, spin-polarised): 3.4 min on 16 vCPUs (Intel Xeon).", "Together these used 99 vCPU-minutes."]}}